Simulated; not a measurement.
{"formula": "PtAs2", "space_group": "Pa-3", "property": "the paramagnet's gap, local moments and mass enhancement, from its d electrons' repulsion", "method": {"name": "DFT+DMFT, starting from the crystal as relaxed in r²SCAN", "program": "w2dynamics 1.1.5; Quantum ESPRESSO 7.5; TRIQS 4.0.2", "settings": {"double_counting": "fixed", "bands": "pbesol", "kelvin": 600, "anion_u": true}, "run_in": "PBEsol+DMFT at 600 K with a fixed double counting", "by_quantity": ["band gap: PBEsol+DMFT at 600 K with a fixed double counting, paramagnetic"], "in_general": "Dynamical mean-field theory solves open d shells' density–density repulsion by quantum Monte Carlo, without magnetic order, spin–orbit coupling or correlations between atoms. It starts from DFT, with a fixed U lowering anions' p levels. U is from linear response (±0.5 eV), and J 70% of the atom's. Gaps are mostly within 1 eV of measurement (Fe₂O₃'s is nearly doubled), γ within about threefold. Some Mott insulators stay metallic. This calculation starts from PBEsol's bands. In our tests its gaps on r²SCAN's and PBEsol's bands differed by up to about 0.8 eV, either way. On r²SCAN's its γ was lower in 9 of 10 metals, typically by 15%, and so further below measurement in 8. On r²SCAN's bands over a third of the high-spin oxides of Mn, Fe and Co didn't settle, and so got no values. On PBEsol's, the fluoride MnF₂'s gap is 2 to 4 eV too narrow. Quantum ESPRESSO gives the bands and U. TRIQS gives the orbitals and lattice sums, and w2dynamics the Monte Carlo, which TRIQS repeats. Our own scripts run the loop, fit the self-energy, and derive gaps, masses and γ.", "caveats": ["Hund's coupling, the double counting and the use of a U on anions were chosen here to suit measured gaps, masses and heat capacities, perhaps including this crystal's."]}, "caution": "Some of these results are doubtful; see the notes after them.", "structure": {"cell": {"a": 6.009}, "sites": [["Pt", "4a", 0, 0, 0], ["As", "8c", 0.384, 0.384, 0.384]], "relaxed_in": "r²SCAN", "starting_structure": "a measured one from the Crystallography Open Database"}, "values": {"paramagnet's_state_by_DMFT_(insulator_semimetal_bad_metal_damped_metal_or_Fermi_liquid)": "semimetal", "paramagnet's_gap_by_DMFT_in_eV": 0, "magnetic_ions'_share_of_the_states_at_the_poorer_edge_of_the_gap_by_DMFT_taken_as_0_if_there_is_no_gap_or_a_wide_band_sets_it_in_%": 0, "mass_enhancement_by_DMFT": null, "electronic_heat_capacity_coefficient_γ_by_DMFT_per_formula_unit_in_mJ/(mol_K²)": null, "paramagnet's_largest_lasting_local_moment_along_one_axis_by_DMFT_in_μB": 0.0, "largest_instantaneous_local_moment_along_one_axis_by_DMFT_in_μB": 0.99}, "notes_on_the_results": {"notes": ["DFT+DMFT of the paramagnet at 600 K, by w2dynamics and TRIQS on Quantum ESPRESSO's PBEsol bands without spin. The p levels are lowered by a fixed U, from linear response in other compounds: 2 eV on As. The d shells have U from linear response and J at 70% of the free atom's: 4.9 and 0.64 eV for Pt. Spin–orbit coupling is left out, though in Pt it can decide the state. The double counting is fixed at the bands' own d counts, which holds the shells near those, in place of the density's feedback.", "The paramagnet has no gap. Within a few kT of the Fermi level it has 0.04 states per eV per atom, where the bands have a gap of 0.3 eV. That is a semimetal, or a gap too narrow to survive at 600 K, so no mass is given. A gap under 0.2 eV counts as none here.", "Pt's d shell holds 8.90 electrons with its share of the bonds (8.81 in the bands), and that number fluctuates by ±0.80. Electrons in each orbital: eg 1.55 × 2; t₂g 1.93 × 2; t₂g 1.93.", "Pt's moment is 0.99 μB at any instant, as a root mean square along one axis, and 0.02 μB of that lasts rather than being screened. Independent electrons with these occupations would have 0.95 μB at any instant. Its d states peak at about −3.8 eV from the Fermi level. Peaks that lie over 1 eV away are rough, and may merge. A broad band may give none, though it holds many states. A lasting moment is the square root of the spin's correlation over an imaginary time of ħ/2kT. In a Fermi liquid it shrinks on cooling, and under about 0.15 μB it can't be told from zero."], "on_the_method": {"caveats": ["The paramagnet has no gap. Within a few kT of the Fermi level it has 0.04 states per eV per atom, where the bands have a gap of 0.3 eV. That is a semimetal, or a gap too narrow to survive at 600 K, so no mass is given."]}}, "run_times": {"this_calculation": ["Quantum ESPRESSO, DFPT@PBEsol linear-response Hubbard U with its ground state (12 atoms, 1 perturbed atom, coarse k- and q-meshes): 64 s on 16 vCPUs (AMD EPYC)."]}}